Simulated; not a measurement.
{"formula": "Ba2Ga6O11", "space_group": "Pnnm", "property": "point defect", "of": {"defect": "interstitial H"}, "method": {"name": "HSE06 supercell at one k-point, with the atoms held where r²SCAN left them after a search in PBEsol, and corrected for its size", "program": "VASP 6.6.1, with our DFT code for the band gap and the permittivities, and pydefect 0.10.1 for the correction", "known_error": "Hydrogen's levels were 0.09 eV from measured ones on average in eight semiconductors, though in wide gaps it came out deep where a shallow state is also seen."}, "notes": ["Charges from +1 to −1 were calculated, in a supercell of 152 atoms whose images lie 10.2 Å apart. There, at one mean-value k-point, away from Γ, VASP relaxed eleven defect structures with PBEsol, and then, with r²SCAN, the best at each charge that the defect held. A relaxation stops, often at its first step in the second functional, once it is predicted to gain under 4 meV more in the first or 8 meV in the second, and that gain is counted. One that runs out of steps may have up to 50 meV left. The size correction (after Kumagai and Oba) uses a static permittivity of 11.5 to 13.1 by axis.", "Only its likeliest places were calculated, so a lower one may have been missed. Only the nearest neighbours are listed, so longer bonds may be left out.", "The remaining notes are on the crystal's structure and ground state.", "The gap in r²SCAN is typically 20 to 30% too narrow, by our tests."], "caution": "Some of these results are doubtful; see the notes after them.", "values": {"host_band_gap_eV": 4.54, "stable_charges": [1, -1], "transition_levels": [{"charges": "+1/-1", "above_valence_band_eV": 3.62, "below_conduction_band_eV": 0.92}]}, "structure": {"cell": {"a": 5.096, "b": 22.998, "c": 8.805}, "sites": [["Ba", "4g", 0.0335, 0.155, 0], ["Ba", "4g", 0.3936, 0.6402, 0], ["Ga", "2a", 0, 0, 0], ["Ga", "2c", 0, 0.5, 0], ["Ga", "4e", 0, 0, 0.3328], ["Ga", "8h", 0.0103, 0.4272, 0.3207], ["Ga", "8h", 0.1137, 0.2868, 0.2058], ["O", "4g", 0.0605, 0.2989, 0], ["O", "4g", 0.3275, 0.0546, 0], ["O", "4g", 0.3279, 0.456, 0], ["O", "8h", 0.0063, 0.6529, 0.3208], ["O", "8h", 0.0278, 0.7835, 0.2632], ["O", "8h", 0.1442, 0.951, 0.1633], ["O", "8h", 0.1777, 0.548, 0.1576]], "relaxed_in": "r²SCAN", "starting_structure": "a calculated one from the Materials Project"}, "ground_state": {"method": "r²SCAN", "program": "our DFT code", "energy_above_hull_meV_per_atom": 0, "magnetic_order": "none"}, "notes_on_the_results": {"notes": ["VASP then ran HSE06 on four of the defect's structures and on the perfect cell, with the atoms held. Those are the states that were stable in r²SCAN or might become so, and the hybrid hasn't tested any other charge. The valence-band top is the perfect cell's highest level, moved by r²SCAN's step from its k-point to the true top, and the gap of 4.5 eV is HSE06's by our DFT code.", "As the Fermi level rises through the gap, the defect's charge goes from +1 to −1. (+1/−1) lies 3.62 eV above the valence-band top and 0.92 eV below the conduction-band bottom. It takes more than one electron at once (negative U), and there the charge 0 lies 0.72 eV higher.", "Counting from the valence-band top, the study from r²SCAN's energies, in the same gap, has (+1/−1) at 3.47 eV.", "At a charge of +1, it has 1 O at 0.99 Å. At a charge of −1, it has 1 Ga at 1.69 Å, and one O atom has moved 0.7 Å away from it.", "HSE06 often makes so wide a gap too narrow, by a few tenths of an eV or, in the widest, by over 2 eV, so levels may lie further from one edge or both than is given, and one just inside the true gap may be missed."]}, "run_times": {"this_property": ["Our DFT code, r²SCAN single point (76 atoms, 15 k-points): 15 s on 16 vCPUs (AMD EPYC).", "Our DFT code, HSE06 single point with band energies (76 atoms, 6 k-points, bands at 1 k-point): 6.0 min on 32 vCPUs (Intel Xeon).", "Our DFT code, r²SCAN single point with band energies (76 atoms, 24 k-points, bands at 4 k-points): 31 s on 16 vCPUs (AMD EPYC).", "Our DFT code, r²SCAN DFPT Γ-point phonons, permittivity and Born charges with their ground state (76 atoms, 15 k-points, further k-points of its own for the field's response): 10 min on 16 vCPUs (AMD EPYC).", "pydefect, finite-size charge corrections, 21 runs: 2 to 7 s each on 4 vCPUs (AMD EPYC), summing to 86 s.", "Its runs, timed or not, include those on the perfect crystal, and the semilocal search for the defect's structures."]}}